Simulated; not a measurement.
{"formula": "Sr4Ce3PuN8", "space_group": "R-3m", "property": "effective masses", "method": {"name": "r²SCAN without spin–orbit coupling or phonons, as the bare bands' conductivity masses, averaged over each edge's carriers at 300 K", "program": "The DFT code and BoltzTraP2 26.3.1", "known_error": "We have no test on magnets or on bands as narrow as its electrons', whose masses depend strongly on the functional, and whose real carriers often hop as small polarons."}, "notes": ["A carrier's mass is the harmonic mean over directions.", "The distance to the next band is the least at one k-point, among the states within 0.1 eV of the edge.", "The masses are averaged over magnetic domains.", "A density-of-states mass is that of one band with both spins which would hold as many carriers.", "The moments are held in their order, which a real crystal may have lost at 300 K. Another order, even of nearly the same energy, can halve or double a heavy mass.", "The calculated cell is nearly 4 copies of a smaller one. That folds the bands, so the next band can be the same one, brought from another wavevector.", "In reality an actinide's 5f bands are much changed by spin–orbit coupling and by correlation, which are left out, so the figures for any edge that is made of them are only a rough guide.", "The remaining notes are on the crystal's structure and ground state.", "A partly filled 5f shell has several states in r²SCAN, and a calculation can end in one that is up to 0.1 eV per atom above the lowest, with another gap and another ranking of the magnetic orders.", "r²SCAN puts the filled 5f levels of plutonium too high and the empty ones too low, so the real gap may be much wider than r²SCAN's.", "r²SCAN can choose the wrong magnetic order, or give one to a crystal that really has none."], "caution": "Some of these results are doubtful; see the notes after them.", "structure": {"cell": {"a": 7.246, "c": 17.944}, "sites": [["Sr", "3a", 0, 0, 0], ["Sr", "9e", 0.5, 0, 0], ["Ce", "9d", 0.5, 0, 0.5], ["Pu", "3b", 0, 0, 0.5], ["N", "6c", 0, 0, 0.2356], ["N", "18h", 0.1646, 0.8354, 0.5688]], "relaxed_in": "r²SCAN", "starting_structure": "a calculated one from the Alexandria database"}, "values": {"electron_mass_mₑ": 13, "electron_masses_by_direction_mₑ": {"in the ab plane": 13, "along c": 13}, "electron_density_of_states_mass_mₑ": 5.5, "effective_density_of_conduction_states_at_300_K_per_cm3": 3.2e+20, "distance_to_the_next_conduction_band_of_its_spin_eV": 0.0, "distance_to_the_conduction_bottom_of_the_other_spin_eV": 0.13, "hole_mass_mₑ": 1.3, "hole_masses_by_direction_mₑ": {"in the ab plane": 1.0, "along c": 2.9}, "hole_density_of_states_mass_mₑ": 1.0, "effective_density_of_valence_states_at_300_K_per_cm3": 2.7e+19, "distance_to_the_next_valence_band_of_its_spin_eV": 0.05, "distance_to_the_valence_top_of_the_other_spin_eV": 0.64}, "ground_state": {"method": "r²SCAN", "program": "dft", "energy_above_hull_meV_per_atom": 7, "magnetic_order": "ferromagnetic", "kind_of_order_is_decided_in_this_method": false}, "notes_on_the_results": {"notes": ["The gap of these bands, 0.73 eV, is well under HSE06's, 1.47, so their edges may be other states than the real ones, or have other shapes.", "The conduction band may be cerium's 4f, which r²SCAN misplaces.", "The remaining notes are on the crystal's structure and ground state.", "The ground state's moments on plutonium are the spins alone, without the orbital moments that spin–orbit coupling brings. The real moments on plutonium, and their order, may be quite different, or they may vanish.", "The magnetic order is undecided, since an order that lay near or below parallel spins in rougher runs has no final run on this structure.", "A distortion to a lower symmetry shifts atoms by up to 0.03 Å, which is averaged out in the structure that is given."]}, "run_times": {"this_property": ["r²SCAN single point with band energies, 5 runs (16 atoms, 5×5×5 k-mesh, spin-polarised): from 2.0 min (bands at 57 k-points) to 4.2 min (bands at 293 k-points) on 16 vCPUs (Intel Xeon), summing to 14 min.", "BoltzTraP2, band interpolation and Boltzmann transport (16 atoms, 24 bands, 572 irreducible k-points): 14 s on 4 vCPUs (AMD EPYC).", "Together these used 3.7 vCPU-hours."]}}